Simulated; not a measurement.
{"material": "I4/mmm WSi₂(001) on R32 Ni₃Se₂(10-11)", "family": "joints between two conductors", "design": {"substrate": "Ni3Se2", "film": "WSi2", "fit": 1}, "method": "One abrupt interface between two stoichiometric slabs in vacuum, at 0 K, with the film strained to the substrate. Indices are on the axes of each space group's standard setting. Each crystal was relaxed beforehand in r²SCAN+rVV10 in VASP. The learned potential PET-MAD ranked its faces and endings, and with D3 chose the arrangement, and but for magnetic metals and some other magnets set the film's thinning and inner displacements and each slab's far face, which DFT holds as they are. r²SCAN+rVV10 in our DFT code (PAW, 480 eV, dipole correction) relaxed up to 6 Å on each side of the interface, and the same atoms of each slab alone, for up to three pairs of endings. The values are those of the pair with the highest work of separation less the cost of its two cuts, which is the potential's less what the bare slabs gain in DFT.", "check_against_measurements": {"summary": "The works were compared with published values for 30 pairs. The 6 pairs of solid elements, whose values rest on estimated surface energies, were 0.27 J/m² off (root mean square), but the 24 of a metal on a carbide, nitride or boride, mostly measured as liquid drops and then raised by 28% (the median by which the solid metals' calculated surface energies exceed their liquids' measured surface tensions), were 1.3 J/m² too high on average, and their differences hardly beat predicting none (1.15 against 1.26 J/m²). The work functions of 41 faces, nearly all of elements, were 0.31 eV off, and 0.11 eV too low on average. Works between other compounds, and the distance, are unchecked. About a fifth of the library was added after this comparison: most of its magnets, ordered alloys and semimetals, every crystal of over 24 atoms, and those with Pr, Nd or a noble gas.", "properties": {"work of separation": {"bar": "missed, with an error in a change of 1.18 J/m², against a bar of 0.45 and 1.44 for predicting no change", "least_change_taken_as_resolved": "1.45 J/m²"}, "contact potential": {"bar": "missed, with an error in a change of 0.41 eV, against a bar of 0.30 and 0.82 for predicting no change", "least_change_taken_as_resolved": "0.45 eV"}}}, "warnings": ["Nothing tests how far the two crystals would react in time, or whether this interface could be grown. Other faces, endings or oxygen contents can give very different values."], "caution": "Some of these results are doubtful; see the notes after them.", "substrate": {"formula": "Ni3Se2", "space_group": "R32", "lattice_lengths_A": [5.96, 5.96, 7.173], "face": "(10-11)", "cells_in_the_ending": 1, "outer_planes_before_relaxing": "NiSe, Ni at 1.1 Å, NiSe at 2.1 Å", "on_the_relaxed_bare_face": "each element's outermost atom lies at a depth of 0.0 Å for Se and 0.3 Å for Ni", "bare_work_function_eV": 4.64}, "film": {"formula": "WSi2", "space_group": "I4/mmm", "lattice_lengths_A": [3.204, 3.204, 7.795], "face": "(001)", "cells_in_the_ending": 1, "outer_planes_before_relaxing": "Si, W at 1.3 Å, Si at 2.6 Å", "on_the_relaxed_bare_face": "each element's outermost atom lies at a depth of 0.0 Å for Si and 1.3 Å for W", "note": "The lattice lengths are the unstrained crystal's, and the bare levels the strained film's.", "bare_work_function_eV": 4.63}, "fit": "9 cells of WSi₂(001) on 5 of Ni₃Se₂(10-11), with [010] along [11-2-3], in 87.8 Å² and 156 atoms; the film is strained by −2.0% and −3.1% in the plane and +1.0% along its normal", "values": {"work_of_separation_J_per_m2": 2.16, "shortest_distance_across_A": 2.14, "contact_potential_eV": -0.01}, "standard_errors": {}, "definitions": {"work_of_separation_J_per_m2": "The energy to part the interface into two relaxed slabs, with the film still strained.", "shortest_distance_across_A": "The shortest distance between an atom of the substrate and one of the film.", "contact_potential_eV": "The film's work function less the substrate's, on the bare faces that join."}, "search": ["the learned potential PET-MAD, with D3's dispersion, relaxed 32 placings, and has a work of separation of 2.12 J/m² for this one", "Ni₃Se₂ ends, before relaxing and in one cell of its face, in NiSe, Ni at 1.1 Å, NiSe at 2.1 Å", "WSi₂ ends, before relaxing and in one cell of its face, in Si, W at 1.3 Å, Si at 2.6 Å"], "other_endings": [], "bonding": "shortest distance across 2.14 Å (Si–Ni, the film's atom first); contacts within 1.17 times their covalent radii and 0.7 Å of both atoms' shortest: Si–Ni 13.7 per nm² at 2.14–2.62 Å, Si–Se 5.7 per nm² at 2.37–2.66 Å, W–Ni 3.4 per nm² at 2.75–2.85 Å", "structure": {"cell_A": [[4.093, 8.379, 0.0], [-8.428, 4.19, 0.0], [0.0, 0.0, 38.4]], "symbols": "Se Ni Ni Ni Se Se Ni Ni Ni Se Se Ni Ni Ni Se Se Ni Ni Ni Se Se Ni Ni Ni Se Se Ni Ni Ni Se Se Ni Ni Ni Se Se Ni Ni Ni Se Se Ni Ni Ni Se Se Ni Ni Ni Se Se Ni Ni Ni Se Se Ni Ni Ni Se Se Ni Ni Ni Se Se Ni Ni Ni Se Se Ni Ni Ni Se Si W Si Si W Si Si W Si Si W Si Si W Si Si W Si Si W Si Si W Si Si W Si Si W Si Si W Si Si W Si Si W Si Si W Si Si W Si Si W Si Si W Si Si W Si Si W Si Si W Si Si W Si Si W Si Si W Si Si W Si Si W Si Si W Si Si W Si", "substrate_atoms": 75, "positions_from_the_learned_potential_A": [[-3.29, 5.05, 7.59], [-0.04, 7.13, 7.9], [-1.19, 5.08, 8.74], [-3.31, 8.35, 9.83], [-1.25, 7.19, 9.86], [-3.22, 5.23, 11.88], [-0.14, 7.29, 11.91], [-1.15, 5.18, 12.95], [-3.28, 8.29, 13.95], [-1.17, 7.27, 14.05], [-3.16, 5.13, 16.14], [-0.01, 7.37, 16.14], [-0.99, 5.22, 17.1], [-3.92, 4.03, 19.0], [-1.27, 7.25, 18.12], [-3.33, 9.24, 7.59], [-4.18, 2.94, 7.9], [-1.23, 9.27, 8.74], [-7.45, 4.16, 9.83], [-5.4, 3.0, 9.86], [-3.27, 9.42, 11.88], [-4.28, 3.1, 11.91], [-1.19, 9.37, 12.95], [-7.43, 4.16, 14.0], [-5.34, 3.07, 14.06], [-3.26, 9.37, 15.97], [-4.23, 3.09, 16.17], [-1.16, 9.38, 17.2], [-3.33, 8.3, 18.07], [-5.84, 3.08, 18.01], [-7.48, 5.05, 7.59], [-4.23, 7.13, 7.9], [-5.38, 5.08, 8.74], [0.93, 4.16, 9.83], [-5.44, 7.19, 9.86], [-7.41, 5.23, 11.88], [-4.33, 7.29, 11.91], [-5.34, 5.18, 12.95], [0.94, 4.13, 13.94], [-5.41, 7.23, 14.0], [-7.44, 5.24, 16.07], [-4.29, 7.2, 16.02], [-5.33, 5.16, 17.12], [-3.8, 12.14, 19.23], [-5.34, 7.21, 18.17], [0.9, 5.05, 7.59], [-4.28, 11.32, 7.9], [-5.42, 9.27, 8.74], [0.88, 8.35, 9.83], [2.93, 7.19, 9.86], [0.97, 5.23, 11.88], [-4.38, 11.48, 11.91], [-5.38, 9.37, 12.95], [0.92, 8.39, 14.04], [2.98, 7.28, 14.03], [1.01, 5.26, 15.94], [-4.35, 11.48, 16.12], [-5.42, 9.24, 17.02], [1.29, 4.37, 19.01], [2.81, 7.05, 18.06], [0.86, 9.24, 7.59], [0.01, 2.94, 7.9], [-1.14, 0.89, 8.74], [-3.26, 4.16, 9.83], [-1.21, 3.0, 9.86], [0.92, 9.42, 11.88], [-0.09, 3.1, 11.91], [-1.1, 0.99, 12.95], [-3.25, 4.15, 14.0], [-1.18, 3.06, 14.0], [1.04, 9.47, 16.25], [-0.02, 3.12, 16.03], [-0.93, 0.99, 17.54], [0.99, 8.56, 18.73], [-0.76, 3.22, 18.19], [0.59, 10.05, 30.81], [-1.5, 9.35, 29.46], [0.59, 10.05, 28.21], [-1.5, 9.35, 26.89], [0.59, 10.05, 25.58], [-1.5, 9.35, 24.28], [0.58, 10.05, 22.97], [-1.49, 9.34, 21.74], [-3.57, 1.78, 20.24], [-2.14, 4.47, 30.81], [-4.23, 3.77, 29.46], [-2.14, 4.46, 28.21], [-4.23, 3.77, 26.89], [-2.14, 4.47, 25.58], [-4.23, 3.77, 24.28], [-2.13, 4.49, 22.97], [-4.21, 3.76, 21.72], [-2.16, 4.46, 20.36], [-0.77, 7.26, 30.81], [-2.86, 6.56, 29.46], [-0.78, 7.26, 28.21], [-2.86, 6.56, 26.89], [-0.78, 7.26, 25.58], [-2.87, 6.57, 24.27], [-0.76, 7.24, 22.97], [-2.87, 6.57, 21.71], [-0.75, 7.29, 20.41], [3.4, 8.66, 30.81], [1.31, 7.96, 29.46], [3.4, 8.65, 28.21], [1.31, 7.96, 26.89], [3.4, 8.66, 25.58], [1.32, 7.96, 24.27], [3.4, 8.64, 22.9], [1.29, 7.98, 21.66], [-1.16, 0.72, 20.0], [0.67, 3.07, 30.81], [-1.42, 2.37, 29.46], [0.67, 3.07, 28.21], [-1.42, 2.37, 26.89], [0.67, 3.07, 25.58], [-1.42, 2.36, 24.29], [0.68, 3.06, 22.95], [-1.45, 2.39, 21.77], [0.57, 2.92, 20.43], [2.04, 5.86, 30.81], [-0.05, 5.16, 29.46], [2.03, 5.86, 28.21], [-0.05, 5.16, 26.89], [2.03, 5.86, 25.58], [-0.05, 5.16, 24.26], [2.04, 5.87, 22.92], [-0.05, 5.16, 21.63], [2.08, 5.96, 20.35], [-2.22, 11.45, 30.81], [-4.31, 10.75, 29.46], [-2.22, 11.45, 28.21], [-4.31, 10.75, 26.89], [-2.22, 11.45, 25.58], [-4.31, 10.75, 24.26], [-2.22, 11.44, 22.98], [-4.29, 10.74, 21.67], [-2.12, 11.38, 20.44], [-4.95, 5.86, 30.81], [-7.04, 5.16, 29.46], [-4.95, 5.86, 28.21], [-7.04, 5.16, 26.89], [-4.95, 5.86, 25.58], [-7.04, 5.16, 24.26], [-4.97, 5.87, 22.93], [-7.03, 5.13, 21.65], [-4.9, 5.78, 20.32], [-3.58, 8.66, 30.81], [-5.67, 7.96, 29.46], [-3.59, 8.65, 28.21], [-5.67, 7.96, 26.89], [-3.59, 8.66, 25.58], [-5.67, 7.96, 24.25], [-3.61, 8.66, 22.93], [-5.68, 7.95, 21.65], [-3.5, 8.68, 20.28]], "relaxed_positions_A": [[-3.29, 5.05, 7.59], [-0.04, 7.13, 7.9], [-1.19, 5.08, 8.74], [-3.31, 8.35, 9.83], [-1.25, 7.19, 9.86], [-3.22, 5.23, 11.88], [-0.14, 7.29, 11.91], [-1.15, 5.18, 12.95], [-3.29, 8.3, 13.95], [-1.18, 7.28, 14.04], [-3.19, 5.15, 16.15], [-0.0, 7.39, 16.12], [-0.98, 5.26, 16.98], [-3.96, 3.96, 19.04], [-1.3, 7.25, 18.09], [-3.33, 9.24, 7.59], [-4.18, 2.94, 7.9], [-1.23, 9.27, 8.74], [-7.45, 4.16, 9.83], [-5.4, 3.0, 9.86], [-3.27, 9.42, 11.88], [-4.28, 3.1, 11.91], [-1.19, 9.37, 12.95], [-7.43, 4.17, 14.01], [-5.34, 3.08, 14.05], [-3.26, 9.4, 15.95], [-4.24, 3.11, 16.22], [-1.16, 9.38, 17.22], [-3.33, 8.38, 18.08], [-5.9, 3.08, 17.99], [-7.48, 5.05, 7.59], [-4.23, 7.13, 7.9], [-5.38, 5.08, 8.74], [0.93, 4.16, 9.83], [-5.44, 7.19, 9.86], [-7.41, 5.23, 11.88], [-4.33, 7.29, 11.91], [-5.34, 5.18, 12.95], [0.95, 4.14, 13.93], [-5.41, 7.23, 14.0], [-7.42, 5.27, 16.08], [-4.3, 7.23, 16.05], [-5.34, 5.2, 17.24], [-3.81, 12.25, 19.31], [-5.32, 7.27, 18.21], [0.9, 5.05, 7.59], [-4.28, 11.32, 7.9], [-5.42, 9.27, 8.74], [0.88, 8.35, 9.83], [2.93, 7.19, 9.86], [0.97, 5.23, 11.88], [-4.38, 11.48, 11.91], [-5.38, 9.37, 12.95], [0.92, 8.4, 14.04], [2.98, 7.29, 14.02], [1.05, 5.29, 15.91], [-4.34, 11.5, 16.11], [-5.38, 9.3, 17.02], [1.29, 4.33, 19.09], [2.86, 7.1, 18.1], [0.86, 9.24, 7.59], [0.01, 2.94, 7.9], [-1.14, 0.89, 8.74], [-3.26, 4.16, 9.83], [-1.21, 3.0, 9.86], [0.92, 9.42, 11.88], [-0.09, 3.1, 11.91], [-1.1, 0.99, 12.95], [-3.26, 4.16, 14.01], [-1.19, 3.07, 14.0], [1.03, 9.48, 16.27], [-0.0, 3.16, 16.01], [-0.92, 1.03, 17.54], [0.98, 8.58, 18.76], [-0.74, 3.32, 18.14], [0.62, 10.05, 30.87], [-1.47, 9.35, 29.52], [0.62, 10.05, 28.27], [-1.47, 9.35, 26.95], [0.61, 10.05, 25.64], [-1.48, 9.34, 24.31], [0.6, 10.05, 23.02], [-1.46, 9.33, 21.75], [-3.54, 1.85, 20.23], [-2.11, 4.47, 30.87], [-4.2, 3.76, 29.52], [-2.11, 4.46, 28.27], [-4.2, 3.76, 26.95], [-2.12, 4.46, 25.64], [-4.2, 3.77, 24.33], [-2.1, 4.5, 23.0], [-4.19, 3.75, 21.77], [-2.15, 4.38, 20.33], [-0.75, 7.26, 30.87], [-2.84, 6.56, 29.52], [-0.75, 7.25, 28.27], [-2.84, 6.56, 26.95], [-0.75, 7.26, 25.64], [-2.85, 6.57, 24.3], [-0.72, 7.23, 22.99], [-2.84, 6.58, 21.73], [-0.65, 7.32, 20.37], [3.43, 8.65, 30.87], [1.34, 7.95, 29.52], [3.42, 8.65, 28.27], [1.34, 7.95, 26.95], [3.42, 8.65, 25.64], [1.35, 7.96, 24.31], [3.42, 8.66, 22.96], [1.34, 7.99, 21.69], [-1.24, 0.85, 19.93], [0.7, 3.07, 30.87], [-1.39, 2.37, 29.52], [0.7, 3.07, 28.27], [-1.39, 2.37, 26.95], [0.69, 3.07, 25.64], [-1.4, 2.37, 24.33], [0.7, 3.04, 22.99], [-1.42, 2.4, 21.81], [0.55, 2.81, 20.41], [2.06, 5.86, 30.87], [-0.03, 5.16, 29.52], [2.06, 5.86, 28.27], [-0.03, 5.16, 26.95], [2.06, 5.86, 25.64], [-0.02, 5.16, 24.31], [2.07, 5.89, 22.95], [-0.03, 5.15, 21.59], [2.1, 5.99, 20.34], [-2.19, 11.45, 30.87], [-4.28, 10.75, 29.52], [-2.19, 11.44, 28.27], [-4.28, 10.75, 26.95], [-2.2, 11.45, 25.64], [-4.29, 10.75, 24.3], [-2.17, 11.43, 23.02], [-4.27, 10.76, 21.69], [-2.07, 11.38, 20.43], [-4.92, 5.86, 30.87], [-7.01, 5.16, 29.52], [-4.92, 5.86, 28.27], [-7.01, 5.16, 26.95], [-4.92, 5.86, 25.64], [-7.01, 5.16, 24.31], [-4.93, 5.87, 22.98], [-6.98, 5.12, 21.67], [-4.87, 5.76, 20.32], [-3.56, 8.65, 30.87], [-5.65, 7.95, 29.52], [-3.56, 8.65, 28.27], [-5.65, 7.95, 26.95], [-3.56, 8.65, 25.64], [-5.65, 7.96, 24.29], [-3.59, 8.67, 22.97], [-5.68, 7.95, 21.68], [-3.49, 8.73, 20.29]], "largest_force_eV_per_A": 0.075}, "notes_on_the_results": {"warnings": ["The joined cell has rearranged, moving an atom of Ni in Ni₃Se₂ by 1.3 Å, and another search could end elsewhere.", "The crystals have begun to react or mix, and the values include that. These atoms have lost at least half of their shortest bonds to their own crystal, and are bonded to the other: 1 Ni of Ni₃Se₂ (from Se to Si) and 2 Ni of Ni₃Se₂ (from Ni to Si)."]}, "run_times": ["structure search with the learned potential PET-MAD and D3 (156 atoms): 192 s on 16 vCPUs (AMD EPYC).", "r²SCAN+rVV10 relaxation of a slab in our DFT code, 3 runs (75 to 156 atoms): 119 to 654 s each on 16 vCPUs (Intel Xeon).", "r²SCAN+rVV10 single point of a slab in our DFT code, 3 runs (75 to 156 atoms): 114 to 402 s each on 16 vCPUs (Intel Xeon)."]}